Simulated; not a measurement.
{"formula": "ZrGeTeSe3", "space_group": "Cmc2_1", "property": "electric field gradients and quadrupole couplings", "method": {"name": "r²SCAN+rVV10", "program": "dft", "known_error": "In our tests on 74 crystals, 83 quadrupole couplings of various elements lay typically 10% from the measured ones, and within 25% four times in five, though small ones can be far off."}, "notes": ["The gradients are for atoms at rest. Vzz is the tensor's principal value of largest size. A coupling is the size of eQVzz/h, for the isotope's tabulated quadrupole moment Q (Stone, IAEA, INDC(NDS)-0833, 2021). A site's number counts its element's sites in the structure's order.", "Spin–orbit coupling is left out, which can move the gradients at and beside Te. In our tests it moved some heavy elements' by next to nothing, and Bi's in Bi₂Se₃ by over half.", "The remaining notes are on the crystal's structure and ground state.", "Without spin–orbit coupling, a narrow gap in r²SCAN+rVV10 of a compound of Sb, Te, Hg or Tl can be too wide as well as too narrow."], "values": {"sites": {"Zr": {"Vzz_1e21_V_per_m2": -2.96, "asymmetry": 0.63, "isotope": "91Zr", "quadrupole_coupling_size_MHz": 12.6, "highest_NQR_line_MHz": 3.55}, "Ge": {"Vzz_1e21_V_per_m2": -12.2, "asymmetry": 0.26, "Vzz_axis": "at 63° to its shortest bond (to Se)", "isotope": "73Ge", "quadrupole_coupling_size_MHz": 57.8, "highest_NQR_line_MHz": 9.59}, "Te": {"Vzz_1e21_V_per_m2": -28.9, "asymmetry": 0.44}, "Se1": {"Vzz_1e21_V_per_m2": 18.2, "asymmetry": 0.2}, "Se2": {"Vzz_1e21_V_per_m2": 45.3, "asymmetry": 0.07}, "Se3": {"Vzz_1e21_V_per_m2": 50.7, "asymmetry": 0.04}}}, "structure": {"cell": {"a": 3.82, "b": 16.163, "c": 10.479}, "sites": [["Zr", "4a", 0, 0.154, 0], ["Ge", "4a", 0, 0.2768, 0.194], ["Te", "4a", 0, 0.1117, 0.7153], ["Se", "4a", 0, 0.2332, 0.4192], ["Se", "4a", 0, 0.3958, 0.6766], ["Se", "4a", 0, 0.4676, 0.4803]], "relaxed_in": "r²SCAN+rVV10", "starting_structure": "a calculated one from the Open Quantum Materials Database"}, "ground_state": {"method": "r²SCAN+rVV10", "program": "dft", "energy_above_hull_meV_per_atom": 43, "magnetic_order": "none"}, "notes_on_the_results": {"notes": ["By Löwdin's projections, Ge's p orbital along the axis of Vzz holds 0.96 electrons, and the two across it 0.72 each on average. These counts move charge from anions to cations, so they compare only between sites with like neighbours, and to about 0.03 electron. In our tests such counts followed large changes of a gradient, but not always those of about 10%."]}, "run_times": {"this_property": ["r²SCAN+rVV10 single point with electric field gradients (12 atoms, 120 k-points): 36 s on 4 vCPUs (AMD EPYC).", "r²SCAN+rVV10 single point (12 atoms, 120 k-points): 51 s on 4 vCPUs (AMD EPYC).", "Together these used 5.8 vCPU-minutes."]}}